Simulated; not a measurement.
{"formula": "SrCoSeO6", "space_group": "C2", "property": "magnetic ordering temperature, exchange couplings and magnons", "method": {"name": "r²SCAN+U (U = 2.3 eV on Co) fit to collinear orders' energies, with a classical Monte Carlo", "program": "The DFT code and UppASD 6.0.2", "known_error": "On oxides and fluorides with a U it was mostly too low, and came within a quarter of the measured ordering temperature for 7 of 9 in our first test but only 1 of 11 in a second, where it gave 0.1 to 2 times the measured one, and it was far too high for a ferromagnetic iodide."}, "notes": ["These values belong to the calculated collinear order, which may well not be the real one, and another order would have others.", "The couplings are from the energies of collinear orders, with the relaxed crystal held. 20 runs were made, in cells of up to 36 atoms. The k-meshes have 24 to 50 points.", "The model leaves out anisotropy, which can hold a collinear order against a small gain.", "The Curie–Weiss temperature is much rougher than an ordering temperature, and can have the wrong sign where couplings compete.", "A coupling's neighbours are the number of such pairs that an atom of its first site has, on average.", "With the same couplings, quantum spins S would have mean-field and Curie–Weiss temperatures (S + 1)/S times as large as these classical ones.", "With a U the couplings and magnons may still be too strong. Classical spins order too low, which can hide that in the temperature.", "The remaining notes are on the crystal's structure and ground state.", "The crystal's structure is within 0.1 Å of space group P312.", "In our tests on oxides, the gap in r²SCAN with a U missed measured ones by 0.5 eV on average, and was about as often too wide as too narrow.", "r²SCAN+U can choose the wrong magnetic order, or give one to a crystal that really has none.", "With a U, an order of the d orbitals can distort a crystal far more than it really does."], "caution": "Some of these results are doubtful; see the notes after them.", "values": {"curie_temperature_K": null, "mean_field_temperature_K": null, "curie_weiss_temperature_K": 3.2, "model_keeps_the_order": false, "magnon_bandwidth_meV": null, "mean_spins_with_what_they_induce_μB": {"Co": 1.0}, "chief_couplings": [{"pair": "Co–Co", "distance_Å": 4.84, "neighbours": 4, "J_meV": 0.01}, {"pair": "Co–Co", "distance_Å": 4.89, "neighbours": 2, "J_meV": 0.43}, {"pair": "Co–Co", "distance_Å": 5.43, "neighbours": 2, "J_meV": -0.01}, {"pair": "Co–Co", "distance_Å": 7.26, "neighbours": 2, "J_meV": -0.04}]}, "structure": {"cell": {"a": 4.886, "b": 8.361, "c": 5.428, "beta": 90.7}, "sites": [["Sr", "2a", 0, 0, 0], ["Co", "2b", 0, 0.3296, 0.5], ["Se", "2b", 0, 0.6683, 0.5], ["O", "4c", 0.1179, 0.5067, 0.689], ["O", "4c", 0.1824, 0.808, 0.6902], ["O", "4c", 0.1986, 0.1918, 0.6909]], "relaxed_in": "r²SCAN+U (U = 2.3 eV on Co)", "starting_structure": "a calculated one from the Alexandria database"}, "ground_state": {"method": "r²SCAN+U", "program": "dft", "energy_above_hull_meV_per_atom": 135, "magnetic_order": "ferromagnetic", "kind_of_order_is_decided_in_this_method": false}, "notes_on_the_results": {"notes": ["They are fitted to E = −Σ J e·e over pairs of unit vectors, so a positive J favours parallel spins. There are 7 couplings, out to 7.3 Å, which take in those of longer bonds. Of the couplings, 3 are too small to tell from none, and taken as none. The fit misses the energies by 0.01 meV per spin, where those energies span 0.97 meV per spin. One of the orders lies 0.09 meV per spin below the calculated order.", "All of one atom's couplings add up to: Co +0.82 meV.", "Cooled in UppASD, the model ends in another collinear order, 0.10 meV per spin below this order. That gain is 18.9% of the cooled state's energy. In that state the Co–Co pairs at 5.43 Å that are parallel in this order have a mean cosine of −1.00, and the Co–Co pairs at 7.26 Å that are parallel in this order have a mean cosine of −1.00.", "In a classical Monte Carlo (UppASD) the cooled state orders at 1.8 K, against 3.9 K in mean field. Since that state isn't the collinear order that was calculated, neither of its temperatures is given as a value.", "The remaining notes are on the crystal's structure and ground state.", "The crystal's relaxation began in space group P312 with 9 atoms in the primitive cell, and didn't keep that symmetry.", "The magnetic order is undecided, since the lowest states are too close to rank with confidence.", "The gap depends on the order: in r²SCAN+U and on the same k-points, another state, with opposed spins and no net moment, has a gap that is 0.10 eV wider."]}, "run_times": {"this_property": ["r²SCAN+U single point, 6 runs (18 atoms, spin-polarised): from 25 s to 33 s (both of those: 48 k-points) on 4 vCPUs (AMD EPYC), summing to 2.9 min.", "r²SCAN+U single point, 14 runs (spin-polarised): from 8 s (18 atoms, 48 k-points) to 34 s (36 atoms, 36 k-points) on 16 vCPUs (AMD EPYC), summing to 5.0 min.", "UppASD, classical Heisenberg Monte Carlo temperature scan with the model's ground state (1 spin and 5 couplings per cell, supercells of some thousands of spins): 29 s on 16 vCPUs (AMD EPYC).", "Together these used 99 vCPU-minutes."]}}